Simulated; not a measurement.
{"formula": "In2O(PO4)", "space_group": "P-1", "property": "surface energy and band edges", "of": {"face": "(0 0 1)", "terminations": ["O, with In at 0.27 Å beneath it as cut", "O, with In at 0.14 Å and In at 0.29 Å beneath it as cut"]}, "method": {"name": "r²SCAN on a slab, with HSE06 for the band edges that are marked so", "program": "dft", "known_error": "In our tests on ten faces, ionisation energies were on average 0.4 eV off in HSE06 and 0.8 in r²SCAN, and up to 1.1 and 1.7 too low (MgO), and seven faces' affinities 0.3 and 0.4 eV off on average, and up to 0.9 and 1.2; the surface energy is untested."}, "notes": ["The band edges are the crystal's own, and leave out the face's states in the gap, which either side may hold.", "The cut breaks 15.0 In–O (2.12 to 2.49 Å) bonds per nm², for the two new faces together.", "The slab's two sides differ, so its energy and stress are their means, and any pair of numbers is in the order of the terminations.", "The slab is bare and stoichiometric. A learned potential (PET-OMat) chose its cut and starting positions, from which r²SCAN relaxed it, with its middle held. A reconstruction may have been missed.", "The remaining notes are on the crystal's structure and ground state.", "The gap in r²SCAN is typically 20 to 30% too narrow, by our tests."], "values": {"mean_surface_energy_J_per_m2": 0.88, "ionisation_energy_eV": [6.46, 5.85], "electron_affinity_eV": [3.73, 3.11], "ionisation_energy_hse06_eV": [6.85, 6.14], "electron_affinity_hse06_eV": [3.51, 2.79], "filled_surface_states_above_valence_top_eV": 0.3, "empty_surface_states_below_conduction_bottom_eV": 0.7, "mean_tensile_surface_stress_averaged_over_directions_N_per_m": 0.6, "outer_atoms_move_out_from_slab_middle_A": [{"O": 0.07}, {"O": 0.0}]}, "structure": {"cell": {"a": 5.259, "b": 6.368, "c": 6.832, "alpha": 107.64, "beta": 109.26, "gamma": 95.76}, "sites": [["In", "2i", 0.0693, 0.2878, 0.0127], ["In", "2i", 0.3332, 0.8689, 0.7297], ["P", "2i", 0.334, 0.3195, 0.6042], ["O", "2i", 0.1014, 0.3064, 0.3896], ["O", "2i", 0.2085, 0.1752, 0.7112], ["O", "2i", 0.2559, 0.9865, 0.0359], ["O", "2i", 0.4216, 0.7674, 0.4375], ["O", "2i", 0.4434, 0.5639, 0.7749]], "relaxed_in": "r²SCAN", "starting_structure": "a measured one from the Crystallography Open Database", "slab": {"atoms": 48, "thickness_A": 18.1, "surface_cell": {"a": 5.26, "b": 6.37, "gamma": 95.8}}}, "ground_state": {"method": "r²SCAN", "program": "dft", "energy_above_hull_meV_per_atom": 0, "magnetic_order": "none"}, "run_times": {"this_property": ["The learned potential PET-OMat, first guess at the structure, which DFT may not use (16 atoms): 11 s on 4 vCPUs (AMD EPYC).", "The learned potential PET-OMat, screening and relaxations of candidate slabs, 3 runs (at most 128 atoms): from 2.4 min (1 face) to 15 min (17 faces) on 16 vCPUs (AMD EPYC), summing to 21 min.", "r²SCAN relaxation in a fixed cell, 9 runs (cell with vacuum): from 18 s (32 atoms, 12 k-points, 7 steps) to 61 s (96 atoms, 6 k-points, 6 steps) on 16 vCPUs (AMD EPYC), summing to 4.6 min.", "r²SCAN single point, 12 runs: from 9 s (32 atoms, 12 k-points, cell with vacuum) to 75 s (32 atoms, 88 k-points, cell with vacuum) on 16 vCPUs (AMD EPYC), summing to 6.0 min.", "r²SCAN single point, 5 runs: from 10 s (16 atoms, 64 k-points) to 22 s (32 atoms, 6 k-points, cell with vacuum) on 4 vCPUs (AMD EPYC), summing to 75 s.", "r²SCAN single point with band energies, 3 runs (cell with vacuum): from 35 s (48 atoms, 12 k-points, bands at 29 k-points) to 68 s (96 atoms, 8 k-points, bands at 17 k-points) on 16 vCPUs (AMD EPYC), summing to 2.6 min.", "r²SCAN single point with band energies, 2 runs (16 atoms, bands at 1 k-point): 8 s (36 k-points) and 11 s (48 k-points) on 4 vCPUs (AMD EPYC).", "HSE06 single point with band energies (16 atoms, 48 k-points, bands at 2 k-points): 22 s on 16 vCPUs (AMD EPYC).", "HSE06 single point, 4 runs (cell with vacuum): from 4.8 min (32 atoms, 6 k-points) to 52 min (64 atoms, 4 k-points) on 16 vCPUs (AMD EPYC), summing to 72 min.", "Together these used 28 vCPU-hours.", "These runs were for 4 cuts of its faces together."]}}